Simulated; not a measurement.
{"formula": "Ti6MoAl3", "space_group": "P2_1/m", "property": "Bader charges", "method": {"name": "r²SCAN, with Bader's analysis of the density", "program": "our DFT code", "known_error": "In our tests on over 100 crystals, our DFT code's and VASP's mean charges of an element differed by 0.01 e in the median, and by about 0.3 e at most, in perchlorates, where our DFT code's match a calculation with all the electrons."}, "notes": ["Sites are numbered by element in the order of the structure's list, and are given only where an element's atoms differ by 0.05 e or more.", "A Bader charge is not an oxidation state: in a salt it's usually smaller, and in an alloy it also counts how the atoms share the space.", "Our own script averages the atoms' charges, and gives any maximum of the density on a bond between two like atoms of a non-metal or metalloid to those atoms.", "Electrons between the atoms, as in an electride, count as an atom's unless the density has a maximum there.", "The remaining notes are on the crystal's structure and ground state.", "r²SCAN can give a metal moments that are too large, or that the real one lacks, and can choose the wrong order."], "caution": "The crystal's structure or ground state is in some doubt; see the notes after the results.", "structure": {"cell": {"a": 7.682, "b": 4.597, "c": 9.806, "beta": 109}, "sites": [["Ti", "2e", 0.0424, 0.25, 0.4128], ["Ti", "2e", 0.2632, 0.25, 0.0108], ["Ti", "2e", 0.3487, 0.25, 0.3163], ["Ti", "2e", 0.4277, 0.25, 0.6162], ["Ti", "2e", 0.6418, 0.25, 0.2008], ["Ti", "2e", 0.8401, 0.25, 0.8171], ["Mo", "2e", 0.5482, 0.25, 0.8993], ["Al", "2e", 0.1396, 0.25, 0.718], ["Al", "2e", 0.7338, 0.25, 0.5198], ["Al", "2e", 0.9498, 0.25, 0.1128]], "relaxed_in": "r²SCAN", "starting_structure": "a calculated one from the Alexandria database"}, "values": {"mean_charges_e": {"Ti": 0.8, "Mo": -1.77, "Al": -1.02}, "charges_of_unlike_sites_e": {"Ti1": 0.73, "Ti2": 0.98, "Ti3": 0.63, "Ti4": 0.75, "Ti5": 0.97, "Ti6": 0.77, "Al1": -0.93, "Al2": -1.21, "Al3": -0.91}, "mean_basin_volumes_Å3": {"Ti": 12.9, "Mo": 24.2, "Al": 20.7}}, "ground_state": {"method": "r²SCAN", "program": "our DFT code", "energy_above_hull_meV_per_atom": 45, "magnetic_order": "antiferromagnetic"}, "notes_on_the_results": {"notes": ["The remaining notes are on the crystal's structure and ground state.", "Against the structure on which the magnetic orders were first compared, the lowest one's relaxation strains the crystal by up to 1.5% and shifts atoms by up to 0.12 Å."]}, "run_times": {"this_property": ["Our DFT code, r²SCAN single point with Bader charges (40 atoms, 140 k-points, spin-polarised): 7.2 min on 16 vCPUs (Intel Xeon)."]}}